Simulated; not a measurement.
{"formula": "K3Ni2O4", "space_group": "P2_1/m", "property": "Bader charges", "method": {"name": "r²SCAN+U (U = 2.4 eV on Ni), with Bader's analysis of the density", "program": "our DFT code", "known_error": "In our tests on over 100 crystals, our DFT code's and VASP's mean charges of an element differed by 0.01 e in the median, and by about 0.3 e at most, in perchlorates, where our DFT code's match a calculation with all the electrons."}, "notes": ["Sites are numbered by element in the order of the structure's list, and are given only where an element's atoms differ by 0.05 e or more.", "A Bader charge is not an oxidation state: in a salt it's usually smaller, and in an alloy it also counts how the atoms share the space.", "Our own script averages the atoms' charges, and gives any maximum of the density on a bond between two like atoms of a non-metal or metalloid to those atoms.", "The remaining notes are on the crystal's structure and ground state.", "In our tests on oxides, the gap in r²SCAN with a U missed measured ones by 0.5 eV on average, and was about as often too wide as too narrow.", "r²SCAN+U can choose the wrong magnetic order, or give one to a crystal that really has none.", "With a U, an order of the d orbitals can distort a crystal far more than it really does."], "caution": "The crystal's structure or ground state is in some doubt; see the notes after the results.", "structure": {"cell": {"a": 5.386, "b": 10.525, "c": 5.472, "beta": 112.19}, "sites": [["K", "2e", 0.2924, 0.25, 0.7078], ["K", "4f", 0.3472, 0.5719, 0.6472], ["Ni", "2a", 0, 0, 0], ["Ni", "2e", 0.9381, 0.25, 0.0745], ["O", "4f", 0.1378, 0.1159, 0.2772], ["O", "4f", 0.2602, 0.616, 0.1337]], "relaxed_in": "r²SCAN+U (U = 2.4 eV on Ni)", "starting_structure": "a measured one from the Crystallography Open Database"}, "values": {"mean_charges_e": {"K": 0.82, "Ni": 1.06, "O": -1.15}, "charges_of_unlike_sites_e": {"Ni1": 1.18, "Ni2": 0.94}, "mean_basin_volumes_Å3": {"K": 19.6, "Ni": 12.8, "O": 14.8}}, "ground_state": {"method": "r²SCAN+U", "program": "our DFT code", "energy_above_hull_meV_per_atom": 0, "magnetic_order": "ferromagnetic", "kind_of_order_is_decided_in_this_method": false}, "notes_on_the_results": {"notes": ["The remaining notes are on the crystal's structure and ground state.", "The crystal's structure is within 0.1 Å of space group Cmcm.", "The crystal's relaxation began in space group Cmcm with 18 atoms in the primitive cell, and didn't keep that symmetry.", "The magnetic order is undecided, since the lowest states are too close to rank with confidence.", "The gap depends on the order: in r²SCAN+U and on the same k-points, another state, with opposed spins and no net moment, has a gap that is 0.06 eV wider."]}, "run_times": {"this_property": ["Our DFT code, r²SCAN+U single point with Bader charges (18 atoms, 144 k-points, spin-polarised): 65 s on 16 vCPUs (AMD EPYC)."]}}